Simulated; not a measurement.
{"formula": "TlCuAsO4", "space_group": "C2/c", "property": "magnetic ground state among collinear orders", "method": {"name": "r²SCAN", "program": "dft", "known_error": "On insulators without a U in our tests, it told rightly whether a magnet has a net moment or is an antiferromagnet in 124 of 135, missed measured ordered moments by 0.4 μB on average, and gave an order to 9 of 22 that really have none. Its competing phases and elements may have used one too. Put on one zero, their energies agreed within 0.13 meV per atom in nine of ten, but about one magnetic run in fifty ended in another state."}, "notes": ["The moments are spins alone, and a site's is that within a sphere whose radius is about 0.4 of its atom's shortest bond.", "A label such as O1 counts that element's sites, in the structure's order.", "The values with spin–orbit coupling rest on a further run, with no atom moved and the spins started along c. All the others leave it out."], "caution": "Some of these results are doubtful; see the notes after them.", "values": {"magnetic_order": "antiferromagnetic", "kind_of_order_is_decided_in_this_method": true, "net_moment_μB_per_formula_unit": 0.0, "site_moments_μB": {"Cu": [0.64, -0.64], "O1": [0.07, -0.07], "O2": [0.07, -0.07]}, "with_spin_orbit": {"sizes_of_spin_moments_μB": {"Cu": 0.64}}, "without_it_on_the_same_k_points": {"sizes_of_spin_moments_μB": {"Cu": 0.64}}, "list_of_orders": [{"order": "the ground state's order (spins opposed in all of the Cu–Cu pairs at 3.47 Å, all at 3.53 Å and none at 9.26 Å)", "energy_meV_per_magnetic_atom": -39}, {"order": "spins opposed in all of the Cu–Cu pairs at 3.47 Å, all at 3.53 Å and half at 9.26 Å", "energy_meV_per_magnetic_atom": -38}, {"order": "spins opposed in all of the Cu–Cu pairs at 3.47 Å, all at 3.53 Å and all at 9.26 Å", "energy_meV_per_magnetic_atom": -38}, {"order": "spins opposed in none of the Cu–Cu pairs at 3.47 Å, all at 3.53 Å and all at 9.26 Å", "energy_meV_per_magnetic_atom": -37}, {"order": "parallel spins", "energy_meV_per_magnetic_atom": 0}]}, "structure": {"cell": {"a": 6.904, "b": 7.112, "c": 18.327, "beta": 93.1}, "sites": [["Tl", "8f", -0.0004, 0.2029, 0.0624], ["Cu", "8f", 0.249, 0.0768, 0.7496], ["As", "8f", 0.0227, 0.3266, 0.8543], ["O", "8f", 0.1087, 0.1271, 0.6592], ["O", "8f", 0.1088, 0.473, 0.1602], ["O", "8f", 0.131, 0.3323, 0.9374], ["O", "8f", 0.1949, 0.3266, 0.7881]], "relaxed_in": "r²SCAN", "starting_structure": "a calculated one from the Materials Project"}, "ground_state": {"method": "r²SCAN", "program": "dft", "energy_above_hull_meV_per_atom": 0}, "notes_on_the_results": {"notes": ["By their coarse meshes of k-points, the list's energies can be several meV off.", "Spins are opposed in all of the Cu–Cu pairs at 3.44 Å and in all at 3.47 Å.", "This is the lowest state found from 16 collinear starts. The list's distances and energies, per Cu, are from rougher runs with fewer k-points, on the structure relaxed from parallel spins. With the two compared states relaxed and with the full k-points, this state lies 41 meV per Cu below parallel spins. The list leaves out further states, from −37 up.", "Without a U, the gap in r²SCAN of a compound with moments on an open d shell can be several times too narrow."]}}